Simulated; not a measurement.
{"material": "Mg₂Er on GaN(10-10)", "family": "contacts to nitride semiconductors", "design": {"semiconductor": "GaN", "face": "(10-10)", "contact": "Mg2Er"}, "name": "Mg₂Er on GaN(10-10)", "semiconductor": "GaN", "semiconductor_face": "(10-10)", "contact": "Mg2Er", "contact_structure": "relaxed from COD 1524755", "contact_space_group": "P6_3/mmc", "spin": "none, so any magnetic order is left out", "terminating_element": null, "segregated_element": null, "method": "Periodic cells of alternating semiconductor and contact, each with two interfaces and its own orientation of the contact, which takes the strain. The learned potential PET-MAD chose each cell's endings and arrangement. Our DFT code then relaxed all but the semiconductor's middle in r²SCAN (PAW, 480 eV). That build's own runs of the bulk crystals set its energies and levels against tables of the crystals' lattices, energies of formation and HSE06 band edges. A barrier joins r²SCAN's Fermi level to the bulk's HSE06 band edges through the electrostatic potential in that middle, with spin–orbit coupling in the valence edge. It and the interface energy are means of the cell's two interfaces. The interface energy is against the bulk semiconductor and the strained contact, whose strain energy is the learned potential's, at the chemical potentials given, which are in the middle of any range that is left free, and against the pure element for any added atoms. That with no reservoir has each cell at the potentials that favour it least, of those that the two crystals allow. A relaxation has settled once its forces are under 0.12 eV/Å and the next step promises under 0.03 eV, or once they are under 0.35 eV/Å and two steps have gained under 0.03 eV.", "check_against_measurements": {"summary": "This method failed its comparison with measurements on such contacts. Against published electron barriers of 13 contacts on GaN and AlN, it was 1.16 eV off (root mean square), though studies of n-type and p-type layers differ by more than that among themselves. Within one study, the difference between two contacts was 1.00 eV off, which is worse than the 0.42 eV of predicting none. AlGaN₂, BN, most compounds and interface energies are unchecked. That comparison came before the search was made to favour stoichiometric faces, and a rerun of most of its cases was still worse than predicting none. The calculated gaps of GaN and AlN are 3.15 and 5.61 eV, against a measured 3.43 (Liu et al., MRS Proceedings) and 6.02 (Physical Review B 82, 075208, 2010). So these values are this method's, and aren't known to be a real contact's.", "properties": {}}, "notes": ["the 4f electrons of Er are held in the core, as for a trivalent atom", "every interface is clean and at 0 K; the search lets the outer 3 to 4 Å of each crystal mix, which for a reactive metal can take up most or all of the contact, as that may be only 11 Å thick", "the search is short and can miss the lowest arrangement, and the barriers have no image lowering or band bending", "the k-mesh is shifted to leave out the zone's centre, so states at a band's very edge aren't sampled; a negative barrier means that the Fermi level lies in the band, and its size is rough", "VASP supplied the band edges' small steps from the k-mesh to the true extrema, and the spin–orbit shift", "the learned potential was given Y in place of Er", "in choosing the cells, any more or less N than a stoichiometric face has was priced at whichever end of the semiconductor's range of chemical potentials favours it least"], "caution": "Some of these results are doubtful; see the notes after them.", "electron_barrier_eV": 0.69, "hole_barrier_eV": 2.46, "hse06_band_gap_eV": 3.15, "interface_energy_J_per_m2": null, "interface_energy_with_no_reservoir_J_per_m2": null, "values_are": "means over the cells", "cells_without_a_result": 0, "barrier_standard_error_eV": 0.8, "barrier_standard_error_is": "from the difference between a cell's two interfaces", "chemical_potentials_against_the_elements_eV": {"Ga": -0.65, "N": -0.65, "Mg": -0.06, "Er": -0.12}, "cells": [{"contact_face": "(0001)", "contact_strains_percent": [6.3, -0.1], "area_angstrom2": 33.1, "formula": "Er10Ga33Mg13N34", "electron_barrier_eV": 0.69, "hole_barrier_eV": 2.46, "interface_energy_J_per_m2": null, "rough_electron_barriers_at_the_semiconductors_upper_and_lower_faces_from_the_field_in_its_middle_eV": [1.48, -0.11], "k_mesh": [6, 6, 1], "largest_force_eV_per_angstrom": 0.067, "relaxation_settled": true, "thickest_mixed_layer_angstrom": 3.4, "contact_atoms": 23, "contact_atoms_over_3.6_angstrom_from_the_semiconductors": 12, "structure_from_the_learned_potential": {"lattice_angstrom": [[3.188, 5.194, 0.0], [-3.188, 5.194, 0.0], [-0.786, -3.077, 41.537]], "species": ["Mg", "Mg", "Mg", "Er", "Ga", "Er", "Ga", "Mg", "N", "Er", "N", "Er", "Ga", "N", "Ga", "N", "N", "N", "Ga", "Ga", "Ga", "Ga", "N", "N", "N", "N", "Ga", "Ga", "Ga", "N", "Ga", "N", "Ga", "N", "Ga", "N", "Ga", "N", "Ga", "N", "Ga", "N", "Ga", "N", "Ga", "N", "Ga", "N", "Ga", "N", "Ga", "N", "Ga", "N", "Ga", "N", "Ga", "N", "Ga", "N", "Ga", "Ga", "N", "N", "Ga", "Ga", "N", "N", "N", "N", "Ga", "Ga", "Ga", "N", "N", "Er", "Mg", "Er", "Mg", "Mg", "Mg", "Er", "Mg", "Er", "Mg", "Mg", "Mg", "Er", "Mg", "Er"], "cartesian_positions_angstrom": [[0.85, 6.672, -17.638], [2.368, 4.106, -17.425], [0.735, 1.584, -17.389], [-0.927, 4.182, -16.056], [0.026, 7.506, -15.169], [2.322, 5.633, -14.35], [0.935, 2.927, -14.336], [-0.354, 5.297, -13.076], [1.366, 6.068, -12.16], [0.309, 8.256, -12.09], [-2.048, 5.15, -12.038], [0.177, 1.909, -11.691], [1.512, 5.182, -10.303], [1.648, 3.182, -10.264], [-1.603, 5.011, -10.098], [-1.549, 3.088, -10.08], [-0.024, 0.634, -9.306], [-0.031, 5.75, -9.253], [-0.012, 7.709, -9.156], [0.023, 2.598, -9.041], [-0.018, 10.372, -7.39], [0.0, 5.19, -7.35], [-0.007, 8.41, -7.37], [0.019, 3.241, -7.29], [-1.608, 5.82, -6.47], [1.595, 5.832, -6.463], [1.585, 7.784, -6.411], [-1.577, 7.772, -6.395], [1.596, 5.197, -4.589], [1.598, 3.242, -4.597], [-1.597, 5.194, -4.591], [-1.597, 3.24, -4.605], [0.0, 2.599, -3.682], [0.0, 0.642, -3.682], [0.0, 7.792, -3.682], [0.0, 5.836, -3.682], [0.0, 0.002, -1.841], [0.0, 8.433, -1.841], [0.0, 5.196, -1.841], [0.0, 3.239, -1.841], [1.594, 2.599, -0.92], [-1.594, 5.836, -0.92], [-1.594, 2.599, -0.92], [1.594, 5.836, -0.92], [-1.594, 5.196, 0.92], [-1.594, 3.239, 0.92], [1.594, 5.196, 0.92], [1.594, 3.239, 0.92], [0.0, 7.792, 1.841], [0.0, 5.836, 1.841], [0.0, 2.599, 1.841], [0.0, 0.642, 1.841], [0.0, 5.196, 3.682], [0.0, 3.239, 3.682], [0.0, 0.002, 3.682], [0.0, 8.433, 3.682], [-1.594, 2.598, 4.588], [1.594, 5.836, 4.607], [1.595, 2.6, 4.586], [-1.595, 5.837, 4.607], [-1.594, 5.192, 6.444], [1.595, 5.202, 6.446], [1.595, 3.247, 6.422], [-1.594, 3.236, 6.423], [-0.009, 7.8, 7.335], [0.011, 2.607, 7.336], [0.0, 0.65, 7.378], [0.0, 5.843, 7.378], [0.012, 8.452, 9.153], [-0.014, 3.258, 9.156], [-3.152, 5.209, 9.214], [-0.034, 5.21, 9.214], [1.592, 7.791, 10.019], [1.595, 5.768, 10.212], [-1.594, 5.758, 10.227], [1.595, 2.743, 10.619], [-1.585, 4.571, 11.903], [1.606, 6.179, 12.407], [-0.04, 8.838, 14.255], [0.063, 3.647, 14.259], [-1.582, 6.294, 14.339], [1.609, 6.254, 16.089], [-1.578, 4.493, 16.725], [1.609, 2.772, 17.341], [-1.575, 2.721, 19.144], [0.058, 5.369, 19.151], [-0.025, 0.182, 19.145], [1.618, 2.752, 21.023], [-1.614, 4.508, 21.593], [1.62, 6.243, 22.11]]}, "structure_relaxed_in_r2scan": {"lattice_angstrom": [[3.188, 5.194, 0.0], [-3.188, 5.194, 0.0], [-0.838, -3.061, 41.325]], "species": ["Mg", "Mg", "Mg", "Er", "Ga", "Er", "Ga", "Mg", "N", "Er", "N", "Er", "Ga", "N", "Ga", "N", "N", "N", "Ga", "Ga", "Ga", "Ga", "N", "N", "N", "N", "Ga", "Ga", "Ga", "N", "Ga", "N", "Ga", "N", "Ga", "N", "Ga", "N", "Ga", "N", "Ga", "N", "Ga", "N", "Ga", "N", "Ga", "N", "Ga", "N", "Ga", "N", "Ga", "N", "Ga", "N", "Ga", "N", "Ga", "N", "Ga", "Ga", "N", "N", "Ga", "Ga", "N", "N", "N", "N", "Ga", "Ga", "Ga", "N", "N", "Er", "Mg", "Er", "Mg", "Mg", "Mg", "Er", "Mg", "Er", "Mg", "Mg", "Mg", "Er", "Mg", "Er"], "cartesian_positions_angstrom": [[0.906, 6.705, -17.56], [2.425, 4.141, -17.342], [0.773, 1.616, -17.275], [-0.895, 4.203, -16.015], [0.069, 7.577, -15.097], [2.278, 5.661, -14.304], [0.915, 2.967, -14.242], [-0.361, 5.34, -13.085], [1.367, 6.117, -12.107], [0.343, 8.278, -12.13], [-2.031, 5.174, -11.997], [0.203, 1.908, -11.706], [1.517, 5.209, -10.321], [1.639, 3.199, -10.251], [-1.605, 5.022, -10.102], [-1.554, 3.103, -10.065], [-0.022, 0.646, -9.276], [-0.03, 5.766, -9.233], [-0.012, 7.723, -9.181], [0.033, 2.616, -9.072], [-0.021, 10.382, -7.408], [0.0, 5.197, -7.366], [-0.009, 8.42, -7.364], [0.018, 3.247, -7.292], [-1.609, 5.824, -6.463], [1.593, 5.837, -6.456], [1.584, 7.79, -6.427], [-1.579, 7.778, -6.408], [1.596, 5.198, -4.6], [1.598, 3.241, -4.593], [-1.598, 5.194, -4.603], [-1.596, 3.239, -4.603], [0.0, 2.599, -3.682], [0.0, 0.642, -3.682], [0.0, 7.792, -3.682], [0.0, 5.836, -3.682], [0.0, 0.002, -1.841], [0.0, 8.433, -1.841], [0.0, 5.196, -1.841], [0.0, 3.239, -1.841], [1.594, 2.599, -0.92], [-1.594, 5.836, -0.92], [-1.594, 2.599, -0.92], [1.594, 5.836, -0.92], [-1.594, 5.196, 0.92], [-1.594, 3.239, 0.92], [1.594, 5.196, 0.92], [1.594, 3.239, 0.92], [0.0, 7.792, 1.841], [0.0, 5.836, 1.841], [0.0, 2.599, 1.841], [0.0, 0.642, 1.841], [0.0, 5.196, 3.682], [0.0, 3.239, 3.682], [0.0, 0.002, 3.682], [0.0, 8.433, 3.682], [-1.594, 2.596, 4.602], [1.594, 5.835, 4.595], [1.594, 2.597, 4.602], [-1.594, 5.835, 4.598], [-1.594, 5.189, 6.453], [1.594, 5.194, 6.451], [1.594, 3.241, 6.423], [-1.594, 3.236, 6.419], [-0.005, 7.795, 7.351], [0.004, 2.601, 7.352], [-0.003, 0.645, 7.366], [0.003, 5.839, 7.366], [0.017, 8.44, 9.151], [-0.019, 3.245, 9.153], [-3.158, 5.204, 9.221], [-0.03, 5.204, 9.222], [1.593, 7.802, 10.084], [1.594, 5.732, 10.236], [-1.594, 5.784, 10.198], [1.594, 2.744, 10.574], [-1.596, 4.601, 11.893], [1.597, 6.18, 12.411], [-0.056, 8.862, 14.25], [0.072, 3.666, 14.243], [-1.59, 6.32, 14.282], [1.609, 6.283, 16.05], [-1.574, 4.538, 16.674], [1.601, 2.788, 17.268], [-1.561, 2.737, 19.062], [0.088, 5.389, 19.07], [-0.035, 0.195, 19.073], [1.649, 2.758, 20.941], [-1.598, 4.543, 21.486], [1.644, 6.278, 21.992]]}}], "notes_on_the_results": {"why_null": "Values of interface_energy_J_per_m2 and interface_energy_with_no_reservoir_J_per_m2 that aren't known to be sound are left out.", "notes": ["at electron barriers under 0.29 eV the Fermi level is inside r²SCAN's own conduction band, whose electrons may hold the barrier up", "in its cell the two crystals have mixed, so the interface isn't abrupt: the barrier there is that of the mixed layer found, and not of the contact's own crystal and face, and the interface energy includes the heat of that reaction, as far as this thin cell and short search let it go", "the search could add or remove atoms at the chemical potentials given, as if from a reservoir", "the bulk lattices, and any relaxation that isn't's, with its printed forces, are from older builds, which hold a lanthanide's 4f shell in the core by other PAW files: pslibrary's, with an added f projector"]}, "run_times": ["structure search with the learned potential PET-MAD (90 atoms): 426 s on 16 vCPUs (Intel Xeon).", "r²SCAN relaxation in our DFT code (90 atoms): 246 s on 16 vCPUs (Intel Xeon).", "r²SCAN single point of a contact's cell in our DFT code (90 atoms): 67 s on 16 vCPUs (AMD EPYC).", "r²SCAN single point of the bulk semiconductor in our DFT code (4 atoms): 3 s on 16 vCPUs (AMD EPYC).", "r²SCAN single points of the bulk references in our DFT code, 3 runs (2 to 12 atoms): 4 to 15 s each on 8 vCPUs (AMD EPYC, Intel Xeon).", "r²SCAN single points of the bulk references in our DFT code, 3 runs (2 to 4 atoms): 5 to 7 s each on 16 vCPUs (AMD EPYC, Intel Xeon)."]}